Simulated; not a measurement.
{"formula": "ZnGa4Sn", "space_group": "P6/mmm", "property": "plasma frequency and Fermi velocity", "method": {"name": "r²SCAN", "program": "The DFT code and BoltzTraP2 26.3.1", "known_error": "In our tests on 28 metals, its plasma frequencies missed the measured ones by 13% in the median and were mostly too high, most of all in the magnets Fe and FeSn, at 1.7 and 2.6 times the measured."}, "notes": ["BoltzTraP2 interpolated the bands from 2254 irreducible k-points. The sums over the Fermi surface are at 300 K, without spin–orbit coupling. The plasma frequency is Drude's, unscreened. All electrons are taken to have one mean free path λ, which isn't calculated. Correlations that make electrons heavier are left out.", "The remaining notes are on the crystal's structure and ground state.", "r²SCAN puts grey tin, the reference for Sn, about 0.1 eV per atom too far below white tin, the metal (against the real difference in Mehl et al., arXiv:2010.07168). So a metal's formation energy can be about 0.1 eV too high for each Sn atom, as our fit to measured intermetallics also finds, with a wide scatter. That changes its energy above the hull only where elemental Sn is a competing phase."], "caution": "The crystal's structure or ground state is in some doubt; see the notes after the results.", "values": {"plasma_frequency_eV": 8.88, "rms_fermi_velocity_1e5_m_per_s": 12.0, "resistivity_times_mean_free_path_1e-16_ohm_m2": 8.03, "lowest_plasma_frequency_eV": 6.64, "highest_plasma_frequency_eV": 9.82, "resistivity_times_mean_free_path_along_best_axis_1e-16_ohm_m2": 6.82, "resistivity_times_mean_free_path_along_worst_axis_1e-16_ohm_m2": 12.4}, "structure": {"cell": {"a": 4.483, "c": 6.786}, "sites": [["Zn", "1a", 0, 0, 0], ["Ga", "4h", "1/3", "2/3", 0.2127], ["Sn", "1b", 0, 0, 0.5]], "relaxed_in": "r²SCAN", "starting_structure": "a calculated one from the Alexandria database"}, "ground_state": {"method": "r²SCAN", "program": "dft", "energy_above_hull_meV_per_atom": 206, "magnetic_order": "none"}, "notes_on_the_results": {"notes": ["The plasma frequency is 9.82 eV in the ab plane and 6.64 along c, with a root mean square of 8.88. On their own k-mesh, these sums have 0.41 states per eV and atom at the Fermi level.", "The resistivity times λ is 6.82 × 10⁻¹⁶ Ω m² in the ab plane and 12.4 along c, with a harmonic mean of 8.03.", "The remaining notes are on the crystal's structure and ground state.", "The crystal's relaxation moved far from the starting structure."]}, "run_times": {"this_property": ["r²SCAN single point with band energies, 2 runs (6 atoms, 486 k-points): 5 s (bands at 64 k-points) and 7 s (bands at 162 k-points) on 4 vCPUs (AMD EPYC).", "r²SCAN single point with band energies, 7 runs (6 atoms, 486 k-points): from 5 s (bands at 384 k-points) to 28 s (bands at 2,254 k-points) on 16 vCPUs, summing to 73 s.", "BoltzTraP2, band interpolation and Boltzmann transport, 5 runs (6 atoms, 6 bands): from 13 s (64 irreducible k-points) to 53 s (2,254 irreducible k-points) on 4 vCPUs (Intel Xeon), summing to 1.8 min.", "Together these used 28 vCPU-minutes."]}}